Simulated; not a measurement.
{"formula": "Ag2GeS3", "space_group": "Cmc2_1", "property": "the gap's shift by zero-point motion and by warming, and its slope", "method": {"name": "the gap with temperature, starting from the crystal as relaxed in r²SCAN", "program": "VASP 6.6.1; our DFT code; the learned potential PET-OMAD", "settings": {"functional": "r2SCAN"}, "run_in": "r²SCAN", "in_general": "Second-order perturbation theory (Allen, Heine and Cardona, non-adiabatic) shifts the ground state's band edges by PBEsol's or r²SCAN's harmonic phonons, corrected for long polar waves. Thermal expansion comes from a learned potential, which relaxes the crystal itself, and its effect from the ground state's method. Anharmonicity, spin–orbit coupling and excitons are omitted. PBE's zero-point shifts mostly lie within 25% of measured ones (Miglio and others, 2020), and slopes are usually too gentle. A run that names no functional takes r²SCAN where the tool allows that for the crystal, and otherwise PBEsol. In our tests on 15 crystals, r²SCAN's zero-point shifts were 40% over measured ones at the median. PBEsol's shifts are ABINIT's or Quantum ESPRESSO 7.5's, with our own pseudopotentials. r²SCAN's are VASP's, from displaced supercells. Our scripts join the sums and work out α, the expansion, supercells' force constants and, outside ABINIT, the longest waves."}, "values": {"zero-point_shift_of_the_gap_with_r²SCAN's_phonons_in_meV": null, "shift_of_the_gap_at_300_K_from_the_static_crystal's_with_r²SCAN's_phonons_in_meV": null, "change_of_the_gap_with_temperature_near_300_K_with_r²SCAN's_phonons_in_meV/K": null, "change_of_the_gap_with_temperature_near_300_K_at_a_fixed_lattice_with_r²SCAN's_phonons_in_meV/K": -0.057, "zero-point_shift_of_the_gap_at_a_fixed_lattice_with_r²SCAN's_phonons_in_meV": -81, "shift_of_the_gap_at_300_K_at_a_fixed_lattice_with_r²SCAN's_phonons_in_meV": -69, "band_gap_at_300_K_with_r²SCAN's_phonons_in_eV": null, "Fröhlich_coupling_α_of_the_more_strongly_coupled_carrier_with_r²SCAN's_phonons": 1.0}, "structure": {"cell": {"a": 11.814, "b": 7.04, "c": 6.451}, "sites": [["Ag", "8b", 0.1549, 0.1475, 0], ["Ge", "4a", 0, 0.3407, 0.4713], ["S", "4a", 0, 0.3592, 0.8348], ["S", "8b", 0.1565, 0.1956, 0.3889]], "relaxed_in": "r²SCAN", "starting_structure": "a calculated one from the Materials Project"}, "notes_on_the_results": {"notes": ["The gap with temperature, by the non-adiabatic theory of Allen, Heine and Cardona in VASP, with r²SCAN's electrons and harmonic phonons in the ground state's own cell. Between the ground state's band edges this calculation has a gap of 0.91 eV.", "At a fixed lattice, zero-point motion moves the valence edge (at a point near k = (1, 0.22, 0)) by +37 meV and the conduction edge (at Γ) by −44, and so the gap by −81. At 300 K these are +3, −66 and −69 meV.", "For comparison, the long-range field of polar phonons alone would bind a hole by 27 meV (α = 0.95, with ⟨√m⟩² = 0.97 electron masses), and an electron by 12 meV (α = 0.41, with ⟨√m⟩² = 0.18 electron masses). That is Fröhlich's αħω, with ε∞ = 7.2, ε₀ = 10.4 and a mean polar phonon of 29 meV. The Born charges and ε∞ are by perturbation theory in our DFT code, with r²SCAN.", "The phonons' mean energy is 22 meV. The atoms' root mean square displacements along one axis at 0 and 300 K are, in pm: S 5.6 and 14.1; Ge 4.3 and 10.8; Ag 6.0 and 20.8.", "The thermal expansion is left out, since in the learned potential PET-OMAD, which relaxes the structure in place of DFT, some modes change so steeply with strain that the approximation fails by 300 K, as it does near a soft mode or in a very anharmonic crystal. Taken at face value it gives a mean linear coefficient of 3.9 × 10⁻⁶/K.", "Without the expansion there are no totals. At a fixed lattice, the gap changes by −0.057 meV/K near 300 K.", "The phonons were calculated in one supercell, of 96 atoms and with one wave vector for its electrons, and interpolated to a mesh of 12×12×12, with a correction for longer polar waves. Halving that mesh moves the shifts at 0 and 300 K by 13 and 7 meV, and the slope by 0.02 meV/K. The interpolation has the atoms' dipoles but not their quadrupoles, which overstates the piezoelectric coupling to sound, and can steepen the gap's fall by a few hundredths of a meV/K. The valence edge's shift was taken 0.10 Å⁻¹ from it, at the nearest point that the sums' meshes hold, which makes it less sure. Ag moves so far that anharmonicity, which is left out, probably matters at 300 K."]}, "run_times": {"this_calculation": ["Our DFT code, r²SCAN single point (12 atoms, 96 k-points): 24 s on 4 vCPUs (Intel Xeon).", "Our DFT code, r²SCAN DFPT permittivity and Born charges with their ground state (12 atoms, 96 k-points, further k-points of its own for the field's response): 66 s on 16 vCPUs (AMD EPYC).", "The learned potential PET-OMAD, relaxation, and quasi-harmonic phonons in supercells (12-atom unit cell): 96 s on 4 vCPUs (AMD EPYC).", "Our DFT code, r²SCAN single point with band energies (12 atoms, 96 k-points, bands at 1 k-point): 9 s on 4 vCPUs (AMD EPYC)."]}}